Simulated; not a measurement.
{"formula": "Nd(IO3)3", "space_group": "P2_1/c", "property": "point defect", "of": {"defect": "Nd vacancy"}, "method": {"name": "HSE06 supercell at one k-point, with the atoms held where r²SCAN left them after a search in PBEsol, and corrected for its size", "program": "VASP 6.6.1, with our DFT code for the band gap and the permittivities, and pydefect 0.10.1 for the correction"}, "notes": ["Charges from +3 to −3 were calculated, in a supercell of 104 atoms whose images lie 10.7 Å apart. There, at one mean-value k-point, away from Γ, VASP relaxed 83 defect structures with PBEsol, and then, with r²SCAN, the best at each charge that the defect held. A relaxation stops, often at its first step in the second functional, once it is predicted to gain under 4 meV more in the first or 8 meV in the second, and that gain is counted. One that runs out of steps may have up to 50 meV left. The size correction (after Kumagai and Oba) uses a static permittivity of 8.8 to 15.2 by axis.", "At a charge of −1 or above, the vacancy's holes can bond the anions around it in many ways. So further starting structures brought those anions together, or moved one towards the empty site. The most promising new structures, if any, were also relaxed in r²SCAN, and count where it finds them clearly lower. A still lower one isn't ruled out.", "Each charge's spin was chosen at a k-point that splits degenerate levels, and in PBEsol unless another came close there, so a higher one may be the true one. Only the nearest neighbours are listed, so longer bonds may be left out.", "The remaining notes are on the crystal's structure and ground state.", "Nd is calculated as trivalent, with its 4f electrons held in the core, so their moment and levels are left out. Its PAW file is pslibrary's, regenerated with an added f projector that was set by agreement with VASP.", "The gap in r²SCAN is usually too narrow, but the 4f levels that are left out, above all Pr's and Tb's, can really lie inside a wide gap, and make the real one narrower still.", "The ground state's values with spin–orbit coupling are our DFT code's without it, plus the changes that VASP finds in r²SCAN, since our DFT code can't add it with our PAW files that hold 4f electrons in the core."], "caution": "Some of these results are doubtful; see the notes after them.", "values": {"host_band_gap_eV": 4.91, "stable_charges": null, "transition_levels": [{"charges": "+3/+1", "above_valence_band_eV": null, "below_conduction_band_eV": null}, {"charges": "+1/-3", "above_valence_band_eV": 1.97, "below_conduction_band_eV": 2.94}]}, "structure": {"cell": {"a": 8.866, "b": 5.947, "c": 16.839, "beta": 114.56}, "sites": [["Nd", "4e", 0.1396, 0.2313, 0.0996], ["I", "4e", 0.0703, 0.1863, 0.3507], ["I", "4e", 0.3591, 0.6393, 0.5225], ["I", "4e", 0.4168, 0.5916, 0.801], ["O", "4e", 0.0609, 0.0528, 0.703], ["O", "4e", 0.0931, 0.0894, 0.458], ["O", "4e", 0.0952, 0.609, 0.67], ["O", "4e", 0.1349, 0.5975, 0.4911], ["O", "4e", 0.3338, 0.5892, 0.8829], ["O", "4e", 0.3428, 0.1834, 0.2548], ["O", "4e", 0.3595, 0.0859, 0.9471], ["O", "4e", 0.3702, 0.5003, 0.1329], ["O", "4e", 0.4028, 0.0304, 0.1194]], "relaxed_in": "r²SCAN", "starting_structure": "a calculated one from the Materials Project"}, "ground_state": {"method": "r²SCAN", "program": "our DFT code", "energy_above_hull_meV_per_atom": 0, "magnetic_order_without_4f_moments": "none"}, "notes_on_the_results": {"notes": ["VASP then ran HSE06 on seven of the defect's structures and on the perfect cell, with the atoms held. Those are the states that were stable in r²SCAN or might become so, and the hybrid hasn't tested any other charge. The valence-band top is the perfect cell's highest level, moved by r²SCAN's step from its k-point to the true top, and the gap of 4.9 eV is HSE06's by our DFT code. These values leave out spin–orbit coupling, which narrows the ground state's gap by 0.09 eV. The 4f electrons of Nd are held in the core, so any band edge, level or trapping that they would bring is left out.", "As the Fermi level rises through the gap, the defect's charge seems to go from +3 to +1, then −3. (+3/+1) isn't settled: at a charge of +2, its electron might trap itself in so polar a crystal, and no distortion that would trap it was calculated. Whatever that state's energy, the charges +3 and +1 cross 0.51 eV above the valence-band top and 4.40 eV below the conduction-band bottom. The charge of +1 may not be stable at all, since the state at a charge of +2 may lie lower. (+1/−3) lies 1.97 eV above the valence-band top and 2.94 eV below the conduction-band bottom. It takes more than one electron at once (negative U), and there the charge 0 lies 0.26 eV higher, −1 lies 0.35 eV higher and −2 lies 0.62 eV higher.", "Counting from the valence-band top, the study from r²SCAN's energies, in the same gap, has (+3/+1) unsettled at 0.60 eV; (+1/−3) at 1.94 eV.", "At a charge of −3, its 9 nearest O (at first 2.41 to 2.84 Å away) move by up to 0.3 Å outwards and 0.1 Å inwards. At a charge of +1, with two unpaired electrons and 98% of the atoms' spin on two O, one O atom nearby moves 1.6 Å towards the site, and then has 1 O at 1.22 Å, while 3 other O atoms move 0.9 Å. At a charge of +3, one O atom nearby moves 2.3 Å, and then has 2 O at 1.41 to 1.47 Å, and 5 atoms have between them formed 3 O–O bonds of 1.41 to 1.47 Å.", "At a charge of +1, HSE06 leaves a force of 1.2 eV/Å, net of any in the perfect cell, on an atom, so that state might gain up to some tenths of an eV by relaxing.", "HSE06 often makes so wide a gap too narrow, by a few tenths of an eV or, in the widest, by over 2 eV, so levels may lie further from one edge or both than is given, and one just inside the true gap may be missed."], "on_the_method": {"known_error": "This sort of defect wasn't checked systematically, but donors' levels deeper than 0.1 eV were 0.3 eV from measured ones on average, and anion vacancies' 0.5 eV."}}, "run_times": {"this_property": ["Our DFT code, r²SCAN single point (52 atoms, 12 k-points): 10 s on 16 vCPUs (AMD EPYC).", "Our DFT code, HSE06 single point with band energies (52 atoms, 8 k-points, bands at 2 k-points): 5.0 min on 32 vCPUs (Intel Xeon).", "Our DFT code, r²SCAN single point with band energies (52 atoms, 30 k-points, bands at 4 k-points): 18 s on 16 vCPUs (Intel Xeon).", "Our DFT code, r²SCAN DFPT Γ-point phonons, permittivity and Born charges with their ground state (52 atoms, 12 k-points, 48-point k-mesh for the field's response in a reduced basis): 86 min on 16 vCPUs (AMD EPYC).", "pydefect, finite-size charge corrections, 108 runs: 2 to 8 s each on 4 vCPUs, summing to 5.1 min.", "Its runs, timed or not, include those on the perfect crystal, and the semilocal search for the defect's structures."]}}